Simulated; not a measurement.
{"material": "amorphous Tm₀.₉Nb₀.₁O₁.₆ on Ge", "family": "amorphous insulators on silicon, germanium and other cubic channels", "design": {"channel": "Ge", "host": "Tm", "guest": "Nb", "share": 0.1, "nitrogen": 0}, "what": "one periodic stack of amorphous Tm₀.₉Nb₀.₁O₁.₆ and Ge(001), with two interfaces", "formula": "Nb5Tm41Ge88O90", "method": "A stack is periodic, with two abrupt interfaces on Ge(001), and has no native oxide, interlayer, hydrogen or fixed charge. The insulator has just enough extra anions to take the electrons of the faces' cut bonds. The insulator was melted and quenched between the faces by the learned potential PET-MAD, with every mass set to 25 u, under restraints that keep the channel whole, its back bonds free of anions, the anions apart and the film unpolarised. Then r²SCAN relaxed it for up to about eight steps at one k-point, with the channel's inner planes held, and lined up the two sides by the potentials at their atoms. The insulator's edges are medians over 6 cells of the glass alone, which PET-MAD quenched and r²SCAN relaxed. They are from PBE0 with 1/ε∞ of exact exchange, in one snapshot of PET-MAD's zero-point and 300 K vibrations. The channel's edges are HSE06's at r²SCAN's lattice, with the valence edge raised as spin–orbit coupling raises r²SCAN's. The code is our DFT code, but for the channel's lattice and spin–orbit shift and the glass's ε∞, which are VASP's.", "check_against_measurements": {"summary": "This method failed its check, against internal photoemission from one group on 12 channels and photoemission from seven groups on silicon. Between channels, a change in the insulator's conduction edge over the channel's valence edge was 0.68 eV off (root mean square), where 0.5 was allowed and predicting no change gives 0.70. A change of insulator was 0.69 eV off for electrons, against 0.64, and 0.87 for holes, against 0.92. Without silica, both were about twice as far off as predicting no change. Against internal photoemission, the conduction edges of insulators other than silica lay 0.5 eV too low on silicon, on average, and 0.5 eV too high on germanium. Barriers for holes were 0.7 eV too high on average, and Al₂O₃'s and HfO₂'s on silicon 0.9 to 2.3 eV too high. Nine of the alloy channels weren't compared, SiGe among them. The channel's gap, which the barrier for electrons subtracts, is unchecked, as are the density, the permittivity and the bonds.", "properties": {}}, "known_limit": "Where our DFT code holds a lanthanide's 4f shell in the core, it uses pslibrary's PAW files with an added f projector. That projector was set by agreement with VASP, so a repeat in VASP isn't wholly independent.", "caveats": ["The potential feels no long-range field, and it sets where the ions near the interface end up, and so the interface's dipole. Melting eight pairs again in r²SCAN moved their mean barriers by up to 0.7 eV, and the standard errors leave that out.", "A stack has a gap if r²SCAN gives it over 0.3 eV at its one k-point. The others are averaged in, and the mean is unsound if they are the majority.", "The learned potential treated Tm as Lu. DFT has Tm with its 4f shell in the core, so the edges leave out any 4f levels.", "By our own rule, a cell is partly crystallised if its cations' strongest Bragg peak is over half a perfect crystal's. Glassy ones have 0.15 to 0.4 of it, and some lie between.", "The hybrid's gaps of these glasses can miss those of real films by about 2 eV either way. Silica's is 9.9 eV against a measured 8.9 (Afanas'ev and Stesmans, 2000)."], "this_stack": {"electron_barrier_ev": 3.007, "hole_barrier_ev": 2.005, "r2scan_gap_at_one_k_point_ev": 0.118}, "mean_of_all_stacks": {"electron_barrier_ev": 2.517, "hole_barrier_ev": 2.496, "percent_with_a_gap": 90.0}, "partly_crystallised": false, "strongest_bragg_peak_of_the_cations": 0.374, "mean_atom_of_the_channel_faces": {"bonds_to_insulator_anions": 2.0, "bonds_to_insulator_cations": 0.062, "bonds_along_the_face": 0.0, "share_with_under_four_bonds": 0.062}, "largest_force_left_ev_angstrom": 0.521, "quench_ps": 14.1, "structure_from_learned_potential": {"lattice_angstrom": [[11.361, 0.0, 0.0], [0.0, 11.361, 0.0], [0.0, 0.0, 30.395]], "sites_fractional": [["Ge", 0.002, 0.0065, 0.4672], ["Ge", 0.2137, 0.2222, 0.4744], ["Ge", 0.0139, 0.5127, 0.474], ["Ge", 0.2176, 0.7341, 0.4704], ["Ge", 0.5074, 0.0181, 0.4653], ["Ge", 0.7276, 0.2355, 0.4672], ["Ge", 0.5043, 0.5428, 0.4671], ["Ge", 0.79, 0.7854, 0.4751], ["Ge", 0.1274, 0.3781, 0.4251], ["Ge", 0.3635, 0.1304, 0.4223], ["Ge", 0.1192, 0.8757, 0.4191], ["Ge", 0.3617, 0.6369, 0.4202], ["Ge", 0.6227, 0.3913, 0.4249], ["Ge", 0.8705, 0.127, 0.419], ["Ge", 0.629, 0.8727, 0.4247], ["Ge", 0.8811, 0.6329, 0.4251], ["Ge", 0.001, 0.2541, 0.3756], ["Ge", 0.2507, 0.9985, 0.3741], ["Ge", 0.9993, 0.749, 0.3733], ["Ge", 0.2494, 0.499, 0.375], ["Ge", 0.4989, 0.2569, 0.377], ["Ge", 0.7477, 0.9975, 0.3744], ["Ge", 0.5002, 0.7528, 0.3756], ["Ge", 0.7551, 0.5043, 0.3767], ["Ge", 0.125, 0.125, 0.327], ["Ge", 0.375, 0.375, 0.327], ["Ge", 0.125, 0.625, 0.327], ["Ge", 0.375, 0.875, 0.327], ["Ge", 0.625, 0.125, 0.327], ["Ge", 0.875, 0.375, 0.327], ["Ge", 0.625, 0.625, 0.327], ["Ge", 0.875, 0.875, 0.327], ["Ge", 0.0, 0.0, 0.2803], ["Ge", 0.25, 0.25, 0.2803], ["Ge", 0.0, 0.5, 0.2803], ["Ge", 0.25, 0.75, 0.2803], ["Ge", 0.5, 0.0, 0.2803], ["Ge", 0.75, 0.25, 0.2803], ["Ge", 0.5, 0.5, 0.2803], ["Ge", 0.75, 0.75, 0.2803], ["Ge", 0.125, 0.375, 0.2336], ["Ge", 0.375, 0.125, 0.2336], ["Ge", 0.125, 0.875, 0.2336], ["Ge", 0.375, 0.625, 0.2336], ["Ge", 0.625, 0.375, 0.2336], ["Ge", 0.875, 0.125, 0.2336], ["Ge", 0.625, 0.875, 0.2336], ["Ge", 0.875, 0.625, 0.2336], ["Ge", 0.0, 0.25, 0.1869], ["Ge", 0.25, 0.0, 0.1869], ["Ge", 0.0, 0.75, 0.1869], ["Ge", 0.25, 0.5, 0.1869], ["Ge", 0.5, 0.25, 0.1869], ["Ge", 0.75, 0.0, 0.1869], ["Ge", 0.5, 0.75, 0.1869], ["Ge", 0.75, 0.5, 0.1869], ["Ge", 0.125, 0.125, 0.1402], ["Ge", 0.375, 0.375, 0.1402], ["Ge", 0.125, 0.625, 0.1402], ["Ge", 0.375, 0.875, 0.1402], ["Ge", 0.625, 0.125, 0.1402], ["Ge", 0.875, 0.375, 0.1402], ["Ge", 0.625, 0.625, 0.1402], ["Ge", 0.875, 0.875, 0.1402], ["Ge", 0.0013, 0.0004, 0.0932], ["Ge", 0.2513, 0.2533, 0.0919], ["Ge", 0.0021, 0.4979, 0.092], ["Ge", 0.2576, 0.7473, 0.0928], ["Ge", 0.4996, 0.9967, 0.0931], ["Ge", 0.7554, 0.2452, 0.0943], ["Ge", 0.4991, 0.4999, 0.0932], ["Ge", 0.7457, 0.754, 0.0914], ["Ge", 0.1333, 0.3807, 0.0427], ["Ge", 0.3765, 0.1243, 0.0471], ["Ge", 0.1343, 0.8791, 0.0491], ["Ge", 0.3987, 0.64, 0.0443], ["Ge", 0.6267, 0.3696, 0.0506], ["Ge", 0.8895, 0.1338, 0.0459], ["Ge", 0.6137, 0.8711, 0.0419], ["Ge", 0.8677, 0.6171, 0.0461], ["Ge", 0.0083, 0.2611, 0.9924], ["Ge", 0.2302, 0.0259, 0.0003], ["Ge", 0.0194, 0.733, 0.0087], ["Ge", 0.2522, 0.5351, 0.9994], ["Ge", 0.5255, 0.2265, 0.0018], ["Ge", 0.7409, 0.0191, 0.0064], ["Ge", 0.5771, 0.6823, 0.9952], ["Ge", 0.7696, 0.4596, 0.0007], ["Tm", 0.6999, 0.2682, 0.9187], ["Tm", 0.8414, 0.5842, 0.5727], ["O", 0.2266, 0.0134, 0.8519], ["O", 0.6639, 0.8331, 0.7142], ["O", 0.8555, 0.438, 0.6166], ["O", 0.098, 0.107, 0.9872], ["Tm", 0.5142, 0.4349, 0.7085], ["Tm", 0.4028, 0.712, 0.6391], ["O", 0.6635, 0.48, 0.5652], ["Nb", 0.5955, 0.1346, 0.8085], ["Tm", 0.1053, 0.6586, 0.9104], ["O", 0.9251, 0.4906, 0.8128], ["Tm", 0.9594, 0.8811, 0.5599], ["Nb", 0.4984, 0.4934, 0.5606], ["O", 0.2571, 0.1989, 0.5295], ["O", 0.3175, 0.3188, 0.6645], ["O", 0.5923, 0.2961, 0.7848], ["O", 0.4401, 0.4376, 0.5054], ["O", 0.6367, 0.4671, 0.6565], ["Tm", 0.8727, 0.8533, 0.9133], ["O", 0.9612, 0.4528, 0.5245], ["O", 0.3537, 0.1126, 0.6104], ["Tm", 0.505, 0.939, 0.7248], ["Tm", 0.6959, 0.335, 0.6162], ["Tm", 0.2253, 0.5023, 0.674], ["O", 0.4497, 0.3648, 0.5912], ["O", 0.8171, 0.6792, 0.637], ["O", 0.8983, 0.0766, 0.5663], ["Tm", 0.8955, 0.1034, 0.8389], ["O", 0.6238, 0.1175, 0.4867], ["Tm", 0.3655, 0.8812, 0.826], ["Tm", 0.79, 0.5392, 0.6833], ["O", 0.8157, 0.2212, 0.7925], ["Tm", 0.2613, 0.9684, 0.5469], ["O", 0.9933, 0.9748, 0.8856], ["O", 0.0601, 0.1688, 0.484], ["O", 0.9739, 0.7283, 0.8575], ["O", 0.1207, 0.3493, 0.7074], ["O", 0.5704, 0.9957, 0.6565], ["Tm", 0.6274, 0.863, 0.8574], ["O", 0.7872, 0.9509, 0.9589], ["Tm", 0.9767, 0.0726, 0.6352], ["O", 0.2559, 0.3877, 0.8378], ["O", 0.1679, 0.1409, 0.7608], ["O", 0.81, 0.7275, 0.5281], ["O", 0.5456, 0.644, 0.5098], ["Tm", 0.0949, 0.8787, 0.8362], ["Nb", 0.2544, 0.2221, 0.7126], ["O", 0.4298, 0.1823, 0.8299], ["O", 0.5717, 0.727, 0.6131], ["Tm", 0.7065, 0.8373, 0.6382], ["O", 0.673, 0.5307, 0.7384], ["Nb", 0.8607, 0.6623, 0.8145], ["O", 0.8702, 0.921, 0.4911], ["O", 0.3788, 0.0957, 0.6973], ["O", 0.8725, 0.3519, 0.9803], ["Tm", 0.2354, 0.1991, 0.8218], ["O", 0.3617, 0.8672, 0.5945], ["O", 0.6667, 0.907, 0.5698], ["Tm", 0.434, 0.3894, 0.8161], ["O", 0.0652, 0.2373, 0.601], ["O", 0.8604, 0.3842, 0.7239], ["O", 0.9271, 0.6715, 0.7598], ["O", 0.4283, 0.7897, 0.7639], ["O", 0.3403, 0.2964, 0.7558], ["Tm", 0.072, 0.9944, 0.7368], ["O", 0.4721, 0.9357, 0.8837], ["O", 0.2377, 0.7466, 0.8717], ["O", 0.1323, 0.6349, 0.9881], ["O", 0.2714, 0.2105, 0.8977], ["Tm", 0.0264, 0.4925, 0.7474], ["O", 0.6142, 0.161, 0.8714], ["O", 0.7119, 0.5764, 0.8219], ["O", 0.5048, 0.7282, 0.8418], ["Tm", 0.3984, 0.6491, 0.8919], ["O", 0.6559, 0.1423, 0.9849], ["Tm", 0.512, 0.8055, 0.5528], ["O", 0.7842, 0.2524, 0.5217], ["O", 0.3993, 0.5655, 0.6831], ["O", 0.7549, 0.3981, 0.8712], ["Tm", 0.7834, 0.9337, 0.7584], ["O", 0.0658, 0.2844, 0.9382], ["Tm", 0.9446, 0.3569, 0.8757], ["Tm", 0.6568, 0.56, 0.8909], ["Tm", 0.7541, 0.4049, 0.7903], ["Tm", 0.1229, 0.1025, 0.9109], ["O", 0.2833, 0.5376, 0.9402], ["Tm", 0.0131, 0.7339, 0.6514], ["Tm", 0.9688, 0.2462, 0.5408], ["O", 0.8982, 0.8958, 0.629], ["O", 0.088, 0.9537, 0.5131], ["Tm", 0.995, 0.3587, 0.65], ["O", 0.8512, 0.2215, 0.6505], ["O", 0.0563, 0.2149, 0.8501], ["O", 0.2044, 0.6754, 0.6395], ["O", 0.9617, 0.9556, 0.7939], ["O", 0.8965, 0.0425, 0.7123], ["O", 0.6573, 0.0772, 0.747], ["O", 0.1694, 0.4517, 0.6055], ["Tm", 0.4285, 0.1111, 0.8995], ["O", 0.6889, 0.4656, 0.9517], ["O", 0.9983, 0.5485, 0.6789], ["Tm", 0.185, 0.6202, 0.5713], ["O", 0.7441, 0.7832, 0.8007], ["O", 0.7405, 0.7389, 0.8906], ["O", 0.4622, 0.5203, 0.7713], ["O", 0.1831, 0.5843, 0.7375], ["O", 0.609, 0.1684, 0.5949], ["O", 0.2017, 0.8717, 0.7797], ["Tm", 0.2637, 0.2845, 0.5947], ["Tm", 0.2565, 0.9653, 0.6497], ["O", 0.3832, 0.6059, 0.5778], ["O", 0.9871, 0.7625, 0.9528], ["Tm", 0.5735, 0.6665, 0.7751], ["O", 0.5835, 0.2497, 0.6777], ["O", 0.1217, 0.9571, 0.5987], ["O", 0.1383, 0.103, 0.6775], ["O", 0.1203, 0.8551, 0.693], ["O", 0.1292, 0.6122, 0.4948], ["O", 0.0126, 0.6976, 0.5809], ["O", 0.3699, 0.8483, 0.6855], ["O", 0.8581, 0.1953, 0.8994], ["O", 0.0621, 0.4911, 0.896], ["O", 0.5262, 0.6826, 0.9401], ["Tm", 0.2173, 0.3841, 0.904], ["Nb", 0.5015, 0.135, 0.643], ["O", 0.2656, 0.7789, 0.5227], ["Tm", 0.787, 0.1989, 0.7175], ["O", 0.4439, 0.9623, 0.5139], ["Tm", 0.2598, 0.7519, 0.7315], ["O", 0.4913, 0.2536, 0.9468], ["O", 0.5058, 0.9881, 0.7968], ["Tm", 0.7138, 0.0732, 0.55], ["O", 0.728, 0.007, 0.8266], ["O", 0.2799, 0.0065, 0.9469], ["O", 0.4855, 0.4921, 0.8737]]}, "structure_after_r2scan": {"lattice_angstrom": [[11.361, 0.0, 0.0], [0.0, 11.361, 0.0], [0.0, 0.0, 30.395]], "sites_fractional": [["Ge", 0.0007, 0.0123, 0.4695], ["Ge", 0.2024, 0.222, 0.475], ["Ge", 0.0121, 0.5204, 0.4709], ["Ge", 0.2184, 0.7389, 0.4688], ["Ge", 0.5025, 0.019, 0.465], ["Ge", 0.723, 0.2355, 0.4658], ["Ge", 0.5003, 0.5397, 0.4664], ["Ge", 0.788, 0.786, 0.4756], ["Ge", 0.1233, 0.3798, 0.4248], ["Ge", 0.3567, 0.1311, 0.4229], ["Ge", 0.1172, 0.8801, 0.4186], ["Ge", 0.3616, 0.6368, 0.4183], ["Ge", 0.6201, 0.3917, 0.4228], ["Ge", 0.8689, 0.1287, 0.4183], ["Ge", 0.626, 0.874, 0.4254], ["Ge", 0.8777, 0.6375, 0.4236], ["Ge", 0.0006, 0.254, 0.3752], ["Ge", 0.2502, 0.9987, 0.3737], ["Ge", 0.9999, 0.7505, 0.3732], ["Ge", 0.248, 0.4979, 0.3749], ["Ge", 0.4953, 0.2552, 0.3771], ["Ge", 0.7473, 0.9964, 0.3749], ["Ge", 0.5013, 0.7532, 0.3751], ["Ge", 0.7543, 0.5051, 0.3758], ["Ge", 0.125, 0.125, 0.327], ["Ge", 0.375, 0.375, 0.327], ["Ge", 0.125, 0.625, 0.327], ["Ge", 0.375, 0.875, 0.327], ["Ge", 0.625, 0.125, 0.327], ["Ge", 0.875, 0.375, 0.327], ["Ge", 0.625, 0.625, 0.327], ["Ge", 0.875, 0.875, 0.327], ["Ge", 0.0, 0.0, 0.2803], ["Ge", 0.25, 0.25, 0.2803], ["Ge", 0.0, 0.5, 0.2803], ["Ge", 0.25, 0.75, 0.2803], ["Ge", 0.5, 0.0, 0.2803], ["Ge", 0.75, 0.25, 0.2803], ["Ge", 0.5, 0.5, 0.2803], ["Ge", 0.75, 0.75, 0.2803], ["Ge", 0.125, 0.375, 0.2336], ["Ge", 0.375, 0.125, 0.2336], ["Ge", 0.125, 0.875, 0.2336], ["Ge", 0.375, 0.625, 0.2336], ["Ge", 0.625, 0.375, 0.2336], ["Ge", 0.875, 0.125, 0.2336], ["Ge", 0.625, 0.875, 0.2336], ["Ge", 0.875, 0.625, 0.2336], ["Ge", 0.0, 0.25, 0.1869], ["Ge", 0.25, 0.0, 0.1869], ["Ge", 0.0, 0.75, 0.1869], ["Ge", 0.25, 0.5, 0.1869], ["Ge", 0.5, 0.25, 0.1869], ["Ge", 0.75, 0.0, 0.1869], ["Ge", 0.5, 0.75, 0.1869], ["Ge", 0.75, 0.5, 0.1869], ["Ge", 0.125, 0.125, 0.1402], ["Ge", 0.375, 0.375, 0.1402], ["Ge", 0.125, 0.625, 0.1402], ["Ge", 0.375, 0.875, 0.1402], ["Ge", 0.625, 0.125, 0.1402], ["Ge", 0.875, 0.375, 0.1402], ["Ge", 0.625, 0.625, 0.1402], ["Ge", 0.875, 0.875, 0.1402], ["Ge", 0.9993, 0.002, 0.0926], ["Ge", 0.2495, 0.2539, 0.0927], ["Ge", 0.0019, 0.4986, 0.0924], ["Ge", 0.2583, 0.7459, 0.094], ["Ge", 0.4999, 0.997, 0.0932], ["Ge", 0.757, 0.2396, 0.0934], ["Ge", 0.4995, 0.4998, 0.0938], ["Ge", 0.7452, 0.7537, 0.0922], ["Ge", 0.1308, 0.3794, 0.0426], ["Ge", 0.3733, 0.1233, 0.0483], ["Ge", 0.1348, 0.8773, 0.0509], ["Ge", 0.4015, 0.6416, 0.0447], ["Ge", 0.6259, 0.3665, 0.0518], ["Ge", 0.8848, 0.1257, 0.0402], ["Ge", 0.6133, 0.8688, 0.0427], ["Ge", 0.8641, 0.6166, 0.0468], ["Ge", 0.9976, 0.2688, 0.9936], ["Ge", 0.2345, 0.0169, 0.0008], ["Ge", 0.0198, 0.7313, 0.0132], ["Ge", 0.2516, 0.5371, 0.0022], ["Ge", 0.5194, 0.2288, 0.0036], ["Ge", 0.7299, 0.0105, 0.9988], ["Ge", 0.5767, 0.6857, 0.9951], ["Ge", 0.7627, 0.4606, 0.0018], ["Tm", 0.6903, 0.2662, 0.9209], ["Tm", 0.8354, 0.5836, 0.5757], ["O", 0.2197, 0.0113, 0.8543], ["O", 0.6629, 0.8296, 0.7145], ["O", 0.8671, 0.406, 0.5999], ["O", 0.1007, 0.0904, 0.9887], ["Tm", 0.5132, 0.4315, 0.7123], ["Tm", 0.4019, 0.7084, 0.6402], ["O", 0.654, 0.4836, 0.5689], ["Nb", 0.5778, 0.1338, 0.8099], ["Tm", 0.1041, 0.657, 0.9139], ["O", 0.922, 0.4896, 0.8177], ["Tm", 0.9611, 0.8869, 0.5621], ["Nb", 0.4915, 0.4897, 0.5602], ["O", 0.2524, 0.1935, 0.528], ["O", 0.3011, 0.3104, 0.6617], ["O", 0.5861, 0.2942, 0.785], ["O", 0.4387, 0.4335, 0.5034], ["O", 0.6556, 0.4637, 0.6634], ["Tm", 0.8749, 0.8434, 0.9152], ["O", 0.9593, 0.4602, 0.5197], ["O", 0.3456, 0.1059, 0.6071], ["Tm", 0.4992, 0.9405, 0.7245], ["Tm", 0.6912, 0.3331, 0.6192], ["Tm", 0.2207, 0.4967, 0.6727], ["O", 0.4413, 0.3639, 0.5906], ["O", 0.8138, 0.6741, 0.6385], ["O", 0.8894, 0.0839, 0.5686], ["Tm", 0.8817, 0.0999, 0.8431], ["O", 0.6219, 0.1168, 0.4831], ["Tm", 0.3624, 0.8862, 0.8268], ["Tm", 0.7855, 0.5592, 0.6963], ["O", 0.8145, 0.2182, 0.794], ["Tm", 0.2639, 0.9762, 0.5493], ["O", 0.9863, 0.9723, 0.8878], ["O", 0.049, 0.1734, 0.4831], ["O", 0.9739, 0.7256, 0.8606], ["O", 0.1159, 0.3484, 0.7091], ["O", 0.5657, 0.9951, 0.6556], ["Tm", 0.629, 0.861, 0.8687], ["O", 0.7451, 0.9436, 0.9469], ["Tm", 0.9674, 0.0729, 0.639], ["O", 0.245, 0.3841, 0.8396], ["O", 0.1679, 0.1401, 0.7618], ["O", 0.8063, 0.7179, 0.5259], ["O", 0.5476, 0.6443, 0.5052], ["Tm", 0.0899, 0.8762, 0.8386], ["Nb", 0.2477, 0.2216, 0.7131], ["O", 0.4186, 0.1941, 0.8337], ["O", 0.5708, 0.7281, 0.6135], ["Tm", 0.7042, 0.8381, 0.6393], ["O", 0.6607, 0.5252, 0.7456], ["Nb", 0.8512, 0.6589, 0.8195], ["O", 0.8705, 0.9203, 0.4903], ["O", 0.3713, 0.0918, 0.6946], ["O", 0.8696, 0.3634, 0.9773], ["Tm", 0.2227, 0.1944, 0.8255], ["O", 0.358, 0.8628, 0.5941], ["O", 0.6667, 0.9049, 0.5687], ["Tm", 0.4222, 0.3913, 0.8168], ["O", 0.0587, 0.2398, 0.6063], ["O", 0.8584, 0.3881, 0.7263], ["O", 0.901, 0.6566, 0.7604], ["O", 0.4258, 0.794, 0.7662], ["O", 0.3437, 0.302, 0.7515], ["Tm", 0.0667, 0.9927, 0.7393], ["O", 0.4702, 0.9462, 0.8813], ["O", 0.2332, 0.7455, 0.8735], ["O", 0.1301, 0.6335, 0.9911], ["O", 0.2612, 0.2083, 0.9001], ["Tm", 0.0229, 0.4897, 0.7512], ["O", 0.6048, 0.165, 0.8726], ["O", 0.7052, 0.573, 0.8251], ["O", 0.5046, 0.7345, 0.8459], ["Tm", 0.3937, 0.6534, 0.8946], ["O", 0.6444, 0.1396, 0.9842], ["Tm", 0.5089, 0.8016, 0.5531], ["O", 0.7747, 0.2553, 0.5194], ["O", 0.3974, 0.5534, 0.6802], ["O", 0.7501, 0.3944, 0.8736], ["Tm", 0.776, 0.9306, 0.7615], ["O", 0.062, 0.2798, 0.9403], ["Tm", 0.9411, 0.3541, 0.8818], ["Tm", 0.6507, 0.5542, 0.893], ["Tm", 0.7511, 0.4009, 0.7952], ["Tm", 0.1175, 0.097, 0.915], ["O", 0.2828, 0.5423, 0.9431], ["Tm", 0.0121, 0.7301, 0.6524], ["Tm", 0.9475, 0.2754, 0.5507], ["O", 0.8955, 0.8939, 0.6296], ["O", 0.0907, 0.9584, 0.5124], ["Tm", 0.9743, 0.3571, 0.6565], ["O", 0.837, 0.2228, 0.6544], ["O", 0.0437, 0.21, 0.8529], ["O", 0.2017, 0.6732, 0.639], ["O", 0.9525, 0.9544, 0.7965], ["O", 0.8892, 0.0412, 0.7134], ["O", 0.6501, 0.0732, 0.7485], ["O", 0.1768, 0.4566, 0.5998], ["Tm", 0.4217, 0.116, 0.9024], ["O", 0.6751, 0.4635, 0.9544], ["O", 0.9875, 0.544, 0.6787], ["Tm", 0.1849, 0.6258, 0.5708], ["O", 0.7389, 0.7829, 0.8058], ["O", 0.7511, 0.7196, 0.8915], ["O", 0.447, 0.5267, 0.7723], ["O", 0.1733, 0.585, 0.7351], ["O", 0.6019, 0.1702, 0.5947], ["O", 0.1934, 0.8713, 0.7809], ["Tm", 0.25, 0.2811, 0.5947], ["Tm", 0.2498, 0.9619, 0.6514], ["O", 0.3858, 0.6137, 0.5745], ["O", 0.9887, 0.7667, 0.9575], ["Tm", 0.5646, 0.6668, 0.7806], ["O", 0.5674, 0.2507, 0.6767], ["O", 0.1168, 0.9568, 0.5986], ["O", 0.1303, 0.0976, 0.6794], ["O", 0.1158, 0.8528, 0.6942], ["O", 0.1275, 0.6192, 0.4909], ["O", 0.0084, 0.6996, 0.5809], ["O", 0.365, 0.8437, 0.6863], ["O", 0.8488, 0.1918, 0.9039], ["O", 0.0626, 0.4891, 0.9003], ["O", 0.5311, 0.6965, 0.9393], ["Tm", 0.2182, 0.3841, 0.9074], ["Nb", 0.4913, 0.1333, 0.6424], ["O", 0.2693, 0.7847, 0.5197], ["Tm", 0.7781, 0.1965, 0.7221], ["O", 0.4467, 0.9649, 0.5144], ["Tm", 0.2562, 0.7504, 0.7339], ["O", 0.4811, 0.2608, 0.9494], ["O", 0.4708, 0.0126, 0.7911], ["Tm", 0.7068, 0.0741, 0.5502], ["O", 0.7074, 0.0038, 0.8279], ["O", 0.2874, 0.0039, 0.9475], ["O", 0.4753, 0.495, 0.8746]]}, "definitions": "The barrier for holes is the channel's valence edge less the insulator's, and that for electrons is the insulator's conduction edge less the channel's. By our own rule, the glass's valence edge passes over one filled level for every 20 anions, which in oxides usually puts it 0.2 to 0.7 eV under the highest, and with nitrogen can put it further. Its conduction edge passes over up to as many empty levels that are spread over fewer than ten atoms.", "run_times": ["r²SCAN and HSE06 on the channel's crystal in our DFT code (8 atoms): 44 s on 16 vCPUs (Intel Xeon).", "melt, quench and vibrations of the glass with PET-MAD, 6 runs (99 atoms): 1,556 to 1,687 s each on 4 vCPUs (AMD EPYC).", "r²SCAN relaxation of the glass in our DFT code, 6 runs (99 atoms): 271 to 730 s each on 16 vCPUs (AMD EPYC, Intel Xeon).", "levels of the glass in our DFT code, once with HSE06 and twice with dielectric-dependent PBE0, 6 runs (99 atoms): 265 to 635 s each on 16 vCPUs (AMD EPYC, Intel Xeon).", "melt and quench of the insulator on the channel with PET-MAD, 10 runs (224 atoms): 965 to 1,758 s each on 16 vCPUs (AMD EPYC).", "r²SCAN relaxation of the stack in our DFT code, 10 runs (224 atoms): 332 to 953 s each on 16 vCPUs (AMD EPYC, Intel Xeon)."]}